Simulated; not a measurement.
{"formula": "CaHf2Ni9", "space_group": "R-3m", "property": "electric field gradients and quadrupole couplings", "method": {"name": "r²SCAN", "program": "our DFT code", "known_error": "In our tests on 74 crystals, none a known magnet or with a U, 83 quadrupole couplings lay typically 10% from the measured ones, but small ones can be far off, and in four salts with nearly degenerate d orbitals Fe's Mössbauer splittings were mostly 1.6 to 3 times too large."}, "notes": ["The gradients are for atoms at rest. Vzz is the tensor's principal value of largest size. A coupling is the size of eQVzz/h, for the isotope's tabulated quadrupole moment Q (Stone, IAEA, INDC(NDS)-0833, 2021). A site's number counts its element's sites in the structure's order.", "Spin–orbit coupling is left out, which can move the gradients at and beside Hf. In our tests it moved some heavy elements' by next to nothing, and Bi's in Bi₂Se₃ by over half.", "The gradients are those of the magnetic state, whose order, uneven filling of the orbitals or slight distortion can give a site a gradient or an asymmetry that the structure's symmetry forbids. Where it makes a site's atoms differ, the largest is given. An NQR line leaves out the hyperfine field of that order, which would split it."], "caution": "Some of these results are doubtful; see the notes after them.", "values": {"sites": {"Ca": {"Vzz_1e21_V_per_m2": 2.02, "asymmetry": 0.0, "Vzz_axis": "along c", "isotope": "43Ca", "quadrupole_coupling_size_MHz": 2.0, "highest_NQR_line_MHz": 0.428}, "Hf": {"Vzz_1e21_V_per_m2": 8.01, "asymmetry": 0.0, "isotope": "177Hf", "quadrupole_coupling_size_MHz": 652, "highest_NQR_line_MHz": 140}, "Ni1": {"Vzz_1e21_V_per_m2": -1.53, "asymmetry": 0.0, "isotope": "61Ni", "quadrupole_coupling_size_MHz": 5.98, "highest_NQR_line_MHz": 2.99}, "Ni2": {"Vzz_1e21_V_per_m2": 0.41, "asymmetry": 0.0, "isotope": "61Ni", "quadrupole_coupling_size_MHz": 1.59, "highest_NQR_line_MHz": 0.796}, "Ni3": {"Vzz_1e21_V_per_m2": -3.52, "asymmetry": 0.27, "isotope": "61Ni", "quadrupole_coupling_size_MHz": 13.8, "highest_NQR_line_MHz": 6.97}}}, "structure": {"cell": {"a": 4.85, "c": 23.419}, "sites": [["Ca", "3a", 0, 0, 0], ["Hf", "6c", 0, 0, 0.1399], ["Ni", "3b", 0, 0, 0.5], ["Ni", "6c", 0, 0, 0.3336], ["Ni", "18h", 0.1637, 0.8363, 0.2478]], "relaxed_in": "r²SCAN", "starting_structure": "a calculated one from the Alexandria database"}, "ground_state": {"method": "r²SCAN", "program": "our DFT code", "energy_above_hull_meV_per_atom": 67, "magnetic_order": "ferromagnetic", "kind_of_order_is_decided_in_this_method": false}, "notes_on_the_results": {"notes": ["The gradient at Ni1, Ni2 and Ni3 is less sure than the known error says. In our repeats of gradients over 0.3 × 10²¹ V/m² that passed our other checks, our DFT code's and VASP's sizes differed by over a quarter at 17 of 48 sites of Ni and 12 of 44 of Ir, against 4% of all others.", "At Hf, Ni1, Ni2 and Ni3, a coarser mesh of k-points may change the gradient by up to a quarter, or by 0.04 × 10²¹ V/m² where it is small.", "The remaining notes are on the crystal's structure and ground state.", "The magnetic order is undecided, since the lowest states are too close to rank with confidence. DFT often gives a metal weak moments that the real one lacks, so this one's may not be real."]}, "run_times": {"this_property": ["Our DFT code, r²SCAN single point with electric field gradients, 2 runs (12 atoms, spin-polarised): 62 s (500 k-points) and 2.2 min (1,323 k-points) on 16 vCPUs (Intel Xeon)."]}}